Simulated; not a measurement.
{"material": "amorphous SiO₂/largely crystalline HfO₂ with an oxide layer of 75% Ce and 25% Ta", "family": "dipole layers between amorphous silica and largely crystalline hafnia", "design": {"dopant": "Ce", "codopant": "Ta", "share": 25}, "added_cations_1e14_per_cm2": {"Ce": 5.44, "Ta": 1.81}, "method": "Learned potentials made this structure. NEP89 quenched the two films, and PET-MAD relaxed them, and then, with every mass set to 25 u, melted the middle of the stack at 5000 K, held it at 3200 K for 4.5 ps, cooled it to 1400 K in 9 ps and then to 100 K, and relaxed it. r²SCAN at 500 eV (PAW, Γ point, dipole correction) then relaxed it for up to 12 steps, towards 0.12 eV/Å. Atoms tagged 0 stayed where the potentials put them, and those tagged 2 moved as one body. The undoped stacks' and crystalline oxides' values were calculated beforehand in the DFT code, with the same PAW files. A threshold shift is the vacuum step of a blank, which is the same stack with a layer of HfO₂, less this stack's.", "check_against_measurements": "This method missed its check: for six elements, differences between mean shifts were 0.32 V off, where 0.25 was allowed and predicting no change gives 0.44. That supports a large change's direction, and not its size. The other quantities are unchecked. No measured shift was compared for Ce.", "limits": "There is no silicon channel, gate metal or fixed charge, and the layer was put at the interface by hand. The potentials have no explicit long-range electrostatics. PET-MAD's energies favour large dipoles more than r²SCAN's do, so it probably exaggerates differences between layers. The slab's free faces can set its gap. The melt's height is fixed by an assumed volume for each oxide, which the added thickness mostly repeats.", "note": "This is one small glass. Its step scatters from glass to glass by 0.6 to 1.2 V, depending on the layer, so only the mean of many is a prediction. A state's shares are as the DFT code divides it among the atoms, and another division would give other shares.", "zero_of_the_shifts": "The blank only adds HfO₂ to HfO₂, which should shift nothing, yet its vacuum step lies 0.26 ± 0.05 V from that of the stack with no layer, for an unknown cause. So the zero of these shifts is unsure by about that much, and those from the blank were mostly more negative than the measured ones.", "threshold_shift_of_all_cells_V": {"mean": -0.373, "standard_error": 0.055, "cells": 120, "mean_from_the_stack_with_no_layer": -0.098}, "r2SCAN": {"vacuum_step_hafnia_less_silica_eV": -0.258, "slab_gap_eV": 0.934, "highest_filled_state_shares": {"O": 0.95, "Si": 0.0, "Hf": 0.05, "Ce": 0.0, "Ta": 0.0}, "lowest_empty_state_shares": {"O": 0.04, "Si": 0.0, "Hf": 0.0, "Ce": 0.95, "Ta": 0.0}, "threshold_shift_V": -1.419, "largest_force_left_eV_per_angstrom": 0.453, "dopants": {"Ce": {"effective_coordination_number": 5.17, "oxygen_bond_angstrom": 2.244, "share_of_its_oxygens_on_Si": 0.5, "share_of_its_oxygens_on_Hf": 0.43}, "Ta": {"effective_coordination_number": 4.53, "oxygen_bond_angstrom": 1.918, "share_of_its_oxygens_on_Si": 0.1, "share_of_its_oxygens_on_Hf": 0.5}}, "Si_O_Si_bridges": 39, "oxygens_on_one_Si": 18, "O_O_bonds": 0}, "structure_from_the_learned_potentials": {"cell_angstrom": [10.5, 10.5, 30.0], "elements": "O O O O Si O O Si Si Si O O Si O O O O Si Si O O O O O Si Si O Si O O O O O Si Si Si O Si Si Si Si O O O O O O Si O O O O O O O O O O Si Si Si O O Si O O Si O O O Si O O O Hf O O Hf O O O Hf O O Hf O Hf Hf O O O O Hf Hf Hf O O O Hf Hf O O O O O O O Hf Hf Hf Hf O O Hf Hf O O O O Hf O O Hf Hf O Hf O Hf O O O Hf O O O O O O Hf O O O O O Ce O O O O Ce Ce O O Ce O Ce O Ce O O O O O O O Ta O Ta O", "tags": "0100101111100111011011101001101010000000011100100110101000010000011011102121121212222122211211122112222222111111122211111211211212121212222212111111111111111111111111111", "positions_angstrom": [[6.782, 2.084, 7.662], [8.877, 8.692, 10.956], [2.41, 1.189, 8.46], [6.141, 0.869, 5.423], [2.898, 2.885, 14.181], [6.708, 7.78, 6.691], [5.515, 7.18, 12.557], [10.239, 0.997, 11.683], [9.878, 4.834, 9.835], [6.308, 7.764, 13.858], [1.545, 6.253, 13.762], [4.824, 8.987, 5.543], [7.979, 6.825, 7.109], [7.634, 2.416, 13.86], [10.182, 7.966, 13.176], [0.72, 4.376, 10.602], [10.348, 5.186, 8.344], [2.357, 0.434, 9.915], [8.43, 7.419, 10.04], [9.706, 1.882, 8.065], [1.147, 0.755, 10.953], [7.043, 6.728, 14.826], [9.404, 6.236, 10.546], [5.014, 4.557, 7.859], [4.698, 2.118, 10.641], [10.426, 5.354, 6.729], [1.465, 5.712, 6.277], [10.444, 3.474, 18.404], [2.176, 9.375, 9.48], [2.702, 5.34, 8.555], [3.135, 1.384, 14.791], [10.083, 3.88, 6.172], [8.684, 3.78, 10.099], [9.359, 0.531, 8.899], [7.016, 2.098, 6.049], [4.957, 0.007, 6.151], [5.346, 5.989, 5.601], [6.513, 0.741, 8.519], [1.21, 9.049, 8.183], [5.143, 7.518, 6.211], [9.977, 2.309, 6.518], [6.87, 7.179, 10.323], [10.088, 2.356, 12.534], [2.264, 8.925, 13.505], [9.336, 6.486, 6.234], [7.905, 10.429, 8.538], [3.675, 0.858, 10.727], [2.366, 6.455, 7.428], [0.948, 1.643, 6.183], [5.069, 8.393, 14.798], [6.045, 1.381, 9.937], [7.331, 5.355, 7.298], [2.982, 9.405, 16.209], [8.602, 1.874, 5.709], [4.06, 3.388, 9.856], [1.222, 7.476, 7.973], [6.362, 3.542, 5.649], [3.753, 7.246, 7.074], [2.174, 0.802, 6.863], [9.012, 8.902, 12.574], [5.979, 4.816, 6.579], [10.334, 9.829, 8.458], [5.356, 10.391, 7.748], [4.13, 4.898, 9.176], [1.809, 9.721, 6.835], [9.636, 10.41, 12.75], [5.932, 6.27, 11.274], [3.577, 0.885, 6.043], [9.183, 0.999, 10.444], [4.666, 5.918, 10.3], [1.142, 7.824, 13.922], [8.545, 7.534, 8.429], [7.782, 5.631, 22.751], [6.006, 3.113, 16.042], [2.53, 6.75, 23.048], [3.195, 6.175, 16.893], [9.27, 8.907, 17.268], [9.532, 1.498, 23.049], [9.706, 9.463, 20.235], [7.78, 8.157, 22.559], [6.211, 8.779, 17.332], [4.28, 4.166, 24.148], [4.272, 2.909, 22.565], [6.03, 8.122, 24.51], [2.53, 1.501, 23.049], [5.949, 6.987, 20.991], [6.032, 6.748, 23.042], [4.279, 9.415, 24.146], [2.533, 5.316, 24.577], [6.112, 9.409, 20.138], [7.554, 8.739, 13.293], [0.777, 8.156, 22.561], [7.96, 8.313, 20.485], [4.412, 2.8, 20.432], [0.876, 0.778, 20.244], [6.033, 5.314, 24.571], [0.778, 2.907, 22.566], [4.287, 7.212, 18.979], [4.336, 8.118, 17.086], [6.031, 1.499, 23.047], [9.531, 2.871, 24.519], [2.528, 8.123, 24.517], [6.03, 0.063, 24.574], [2.531, 0.065, 24.575], [4.28, 0.384, 22.755], [7.78, 2.906, 22.563], [7.533, 1.209, 18.832], [5.901, 5.765, 19.401], [7.869, 2.496, 20.282], [2.505, 5.956, 18.856], [4.119, 8.633, 20.439], [3.948, 4.636, 19.531], [3.948, 4.066, 14.55], [0.78, 9.412, 24.146], [7.781, 9.411, 24.144], [9.531, 0.061, 24.576], [0.439, 0.285, 15.867], [2.462, 6.881, 20.784], [1.231, 7.613, 18.47], [5.966, 0.125, 18.417], [9.536, 7.005, 20.949], [7.781, 0.382, 22.757], [3.755, 9.958, 14.405], [4.567, 4.43, 16.372], [9.53, 8.12, 24.514], [0.705, 8.104, 20.403], [4.005, 9.603, 18.543], [7.782, 4.165, 24.144], [5.998, 1.67, 21.008], [9.529, 5.314, 24.573], [9.129, 3.7, 19.274], [0.781, 4.163, 24.15], [2.612, 1.729, 20.888], [6.029, 2.874, 24.515], [1.206, 10.306, 18.415], [0.781, 0.38, 22.756], [0.782, 5.629, 22.757], [2.529, 2.873, 24.521], [9.532, 6.748, 23.044], [4.272, 8.159, 22.561], [9.599, 1.539, 20.944], [4.28, 5.633, 22.756], [2.219, 9.523, 20.692], [4.551, 1.616, 18.832], [7.492, 3.024, 11.726], [3.219, 3.208, 17.106], [1.439, 3.316, 14.82], [0.806, 7.872, 15.54], [5.461, 0.42, 13.849], [7.777, 7.199, 16.809], [2.959, 1.159, 17.338], [0.965, 4.776, 18.369], [9.428, 5.968, 16.767], [0.878, 4.348, 12.666], [7.596, 6.96, 19.037], [9.66, 2.07, 15.016], [7.982, 0.847, 15.831], [0.598, 5.294, 15.894], [5.827, 5.831, 17.322], [6.735, 4.984, 11.788], [9.862, 4.485, 14.268], [5.174, 0.593, 16.5], [10.076, 3.268, 16.805], [2.569, 3.01, 12.605], [6.365, 3.965, 20.034], [0.513, 9.253, 16.946], [0.892, 2.235, 18.851], [6.388, 1.488, 15.134], [5.411, 2.589, 11.988]]}, "structure_after_r2SCAN": {"cell_angstrom": [10.5, 10.5, 30.0], "elements": "O O O O Si O O Si Si Si O O Si O O O O Si Si O O O O O Si Si O Si O O O O O Si Si Si O Si Si Si Si O O O O O O Si O O O O O O O O O O Si Si Si O O Si O O Si O O O Si O O O Hf O O Hf O O O Hf O O Hf O Hf Hf O O O O Hf Hf Hf O O O Hf Hf O O O O O O O Hf Hf Hf Hf O O Hf Hf O O O O Hf O O Hf Hf O Hf O Hf O O O Hf O O O O O O Hf O O O O O Ce O O O O Ce Ce O O Ce O Ce O Ce O O O O O O O Ta O Ta O", "tags": "0100101111100111011011101001101010000000011100100110101000010000011011102121121212222122211211122112222222111111122211111211211212121212222212111111111111111111111111111", "positions_angstrom": [[6.782, 2.084, 7.662], [8.918, 8.56, 11.01], [2.41, 1.189, 8.46], [6.141, 0.869, 5.423], [3.522, 3.056, 13.943], [6.708, 7.78, 6.691], [5.601, 7.2, 12.514], [10.341, 0.875, 11.702], [9.829, 4.741, 9.786], [6.41, 7.58, 13.864], [1.913, 6.24, 13.538], [4.824, 8.987, 5.543], [7.979, 6.825, 7.109], [8.021, 2.26, 13.541], [10.541, 7.954, 13.105], [0.63, 4.171, 10.54], [10.348, 5.186, 8.344], [2.413, 0.366, 9.883], [8.433, 7.345, 10.037], [9.706, 1.882, 8.065], [1.204, 0.548, 10.934], [6.751, 6.377, 14.871], [9.359, 6.12, 10.537], [5.014, 4.557, 7.859], [4.689, 2.112, 10.658], [10.426, 5.354, 6.729], [1.465, 5.712, 6.277], [11.325, 3.559, 18.294], [2.258, 9.32, 9.417], [2.702, 5.34, 8.555], [3.786, 1.573, 14.618], [10.083, 3.88, 6.172], [8.6, 3.714, 9.92], [9.359, 0.531, 8.899], [7.016, 2.098, 6.049], [4.957, 0.007, 6.151], [5.346, 5.989, 5.601], [6.513, 0.741, 8.519], [1.21, 9.049, 8.183], [5.143, 7.518, 6.211], [9.977, 2.309, 6.518], [6.858, 7.139, 10.254], [10.528, 2.192, 12.597], [2.649, 8.955, 13.3], [9.336, 6.486, 6.234], [7.905, 10.429, 8.538], [3.72, 0.811, 10.698], [2.366, 6.455, 7.428], [0.948, 1.643, 6.183], [5.332, 8.455, 14.762], [6.054, 1.399, 9.93], [7.331, 5.355, 7.298], [3.406, 9.638, 16.078], [8.602, 1.874, 5.709], [4.089, 3.384, 9.847], [1.222, 7.476, 7.973], [6.362, 3.542, 5.649], [3.753, 7.246, 7.074], [2.174, 0.802, 6.863], [9.216, 8.741, 12.609], [5.979, 4.816, 6.579], [10.334, 9.829, 8.458], [5.356, 10.391, 7.748], [4.13, 4.898, 9.176], [1.809, 9.721, 6.835], [9.666, 10.306, 12.735], [5.945, 6.242, 11.239], [3.577, 0.885, 6.043], [9.263, 1.0, 10.466], [4.631, 5.918, 10.317], [1.562, 7.822, 13.75], [8.545, 7.534, 8.429], [8.674, 5.618, 22.552], [6.58, 3.074, 15.64], [3.422, 6.737, 22.849], [4.132, 6.359, 16.672], [10.034, 8.836, 17.123], [10.424, 1.485, 22.85], [10.561, 9.448, 20.047], [8.671, 8.144, 22.36], [6.864, 8.802, 17.073], [5.172, 4.153, 23.949], [5.164, 2.896, 22.366], [6.922, 8.109, 24.312], [3.421, 1.488, 22.85], [6.899, 7.021, 20.803], [6.924, 6.735, 22.844], [5.171, 9.402, 23.947], [3.424, 5.303, 24.379], [6.952, 9.432, 19.885], [7.889, 8.323, 13.503], [1.669, 8.143, 22.363], [8.818, 8.299, 20.29], [5.302, 2.843, 20.28], [1.754, 0.804, 20.07], [6.925, 5.301, 24.372], [1.67, 2.894, 22.368], [5.177, 7.278, 18.755], [4.878, 8.38, 16.918], [6.923, 1.486, 22.849], [10.423, 2.858, 24.32], [3.42, 8.11, 24.318], [6.922, 0.05, 24.375], [3.423, 0.052, 24.376], [5.172, 0.371, 22.557], [8.672, 2.894, 22.365], [8.348, 1.264, 18.6], [6.724, 5.726, 19.281], [8.732, 2.486, 20.111], [3.426, 6.006, 18.631], [4.941, 8.662, 20.252], [4.795, 4.703, 19.456], [4.577, 4.243, 14.173], [1.672, 9.399, 23.948], [8.673, 9.398, 23.946], [10.423, 0.048, 24.377], [0.882, 0.324, 15.582], [3.355, 6.916, 20.564], [2.175, 7.697, 18.265], [6.756, 0.183, 18.256], [10.39, 6.989, 20.728], [8.673, 0.369, 22.558], [4.099, 10.052, 14.21], [5.492, 4.739, 15.896], [10.421, 8.107, 24.315], [1.554, 8.1, 20.21], [4.757, 9.744, 18.449], [8.674, 4.152, 23.945], [6.853, 1.622, 20.787], [10.421, 5.301, 24.374], [10.01, 3.742, 19.172], [1.673, 4.15, 23.952], [3.531, 1.717, 20.681], [6.921, 2.861, 24.317], [1.898, 10.487, 18.163], [1.673, 0.367, 22.557], [1.674, 5.616, 22.559], [3.421, 2.86, 24.322], [10.424, 6.735, 22.846], [5.164, 8.146, 22.363], [10.466, 1.529, 20.734], [5.171, 5.62, 22.558], [3.022, 9.555, 20.48], [5.427, 1.788, 18.565], [7.493, 2.966, 11.594], [4.083, 3.556, 16.835], [2.108, 3.51, 14.672], [1.423, 7.871, 15.386], [5.91, 0.266, 13.626], [8.361, 7.217, 16.633], [3.755, 1.532, 17.185], [1.757, 4.924, 18.128], [9.992, 5.976, 16.354], [1.215, 4.242, 12.528], [8.398, 7.027, 18.784], [10.121, 2.137, 14.964], [8.458, 0.826, 15.654], [1.295, 5.332, 15.765], [6.868, 5.501, 17.301], [6.747, 4.956, 11.732], [10.318, 4.266, 14.235], [5.736, 0.551, 16.332], [10.898, 3.269, 16.728], [2.962, 2.998, 12.411], [7.223, 3.967, 19.985], [1.232, 9.382, 16.735], [1.878, 2.409, 18.747], [6.853, 1.372, 14.895], [5.441, 2.523, 12.006]]}, "run_times": ["melt and quench of 2 cells with the learned potential PET-MAD, 64 runs (169 atoms): 2,068 to 5,326 s each on 4 vCPUs (AMD EPYC, Intel Xeon).", "r²SCAN relaxation, 127 runs (169 atoms): 461 to 5,617 s each on 16 vCPUs (AMD EPYC, Intel Xeon).", "HSE06 single point, 4 runs (169 atoms): 771 to 1,297 s each on 16 vCPUs (AMD EPYC, Intel Xeon)."]}